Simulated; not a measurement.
{"formula": "Cs3PaNp2S6", "space_group": "C2/m", "property": "relaxed structure and formation energy", "method": {"name": "r²SCAN+rVV10", "program": "our DFT code", "known_error": "On compounds of Pa to Cm in our tests, with or without rVV10, it missed over 50 measured formation enthalpies by 0.07 to 0.08 eV per atom and 147 volumes by 2.2% on average."}, "notes": ["A learned potential took the relaxation's first steps, and DFT finished it. No distortion of lower symmetry was looked for, except any that an order of spins or orbitals brings, so the crystal may be unstable against one.", "The values with spin–orbit coupling rest on a further run, with no atom moved and the spins started along c. All the others leave it out. With Pa to Cm we haven't tested the coupling's effect on the formation energy against measurement, and it can differ much between functionals and between programs.", "The hull is built from a list of measured and predicted phases of these elements, in the same method. Most of those were relaxed by a learned potential and then loosely by DFT, which in a few left the potential's cell as it was.", "In our tests the cohesive energies of Th to Cm missed by up to 1 eV per atom.", "The states at the Fermi level are averaged over about 0.1 eV.", "A label such as Cs1 counts that element's sites, in the structure's order.", "The formation energy is relative to bcc Cs, tetragonal Pa, α-Np and orthorhombic S₈.", "Our list of phases has no other structure of this formula, so none was compared.", "Few compounds of Pa have been made, so a missing competing phase is likelier than usual.", "A partly filled 5f shell has several states in r²SCAN, and a calculation can end in one that is up to 0.1 eV per atom above the lowest, with another gap and another ranking of the magnetic orders.", "The moments on protactinium and neptunium are the spins alone, without the orbital moment, which opposes the spin and is usually as large or larger. The real moments on protactinium and neptunium, and their order, may be quite different, or they may vanish.", "Protactinium and neptunium have no stable isotopes, so this crystal is radioactive.", "r²SCAN puts the filled 5f levels of protactinium and neptunium too high and the empty ones too low, which can close a gap.", "r²SCAN+rVV10 can give a metal moments that are too large, or that the real one lacks, and can choose the wrong order."], "structure": {"cell": {"a": 7.154, "b": 12.408, "c": 8.404, "beta": 106.4}, "sites": [["Cs", "2a", 0, 0, 0], ["Cs", "4g", 0, 0.3313, 0], ["Pa", "2d", 0, 0.5, 0.5], ["Np", "4h", 0, 0.1668, 0.5], ["S", "4i", 0.2378, 0, 0.6879], ["S", "8j", 0.2259, 0.3367, 0.6868]], "relaxed_in": "r²SCAN+rVV10", "before_relaxation": {"source": "a calculated one from the Alexandria database", "space_group": "C2/m", "cell": {"a": 7.127, "b": 12.344, "c": 8.45, "beta": 106.33}, "sites": [["Cs", "2a", 0, 0, 0], ["Cs", "4g", 0, 0.3322, 0], ["Pa", "2d", 0, 0.5, 0.5], ["Np", "4h", 0, 0.1666, 0.5], ["S", "4i", 0.2332, 0, 0.6824], ["S", "8j", 0.2245, 0.3362, 0.6819]]}}, "values": {"formation_energy_eV_per_atom": -1.858, "energy_above_hull_meV_per_atom": 9, "cohesive_energy_eV_per_atom": 4.98, "band_gap_eV": 0.0, "states_at_fermi_level_per_eV_per_atom": 0.46, "unenhanced_sommerfeld_coefficient_mJ_per_K2_per_mol_of_atoms": 1.07, "density_g_per_cm3": 6.01, "volume_Å3_per_atom": 29.82, "magnetic_order": "antiferromagnetic", "kind_of_order_is_decided_in_this_method": true, "net_moment_μB_per_formula_unit": 0.0, "formation_energy_with_spin_orbit_eV_per_atom": -1.804, "band_gap_with_spin_orbit_eV": 0.0, "states_at_fermi_level_with_spin_orbit_per_eV_per_atom": 0.38, "dimensions_of_bonding": 3, "is_polar": false, "nearest_neighbours_Å": {"Pa–S": 2.77, "Np–S": 2.84, "Cs–S": 3.46}, "neighbours": {"Cs1": "6 S (4 at 3.46 and 2 at 3.51 Å)", "Cs2": "6 S (4 at 3.46 and 2 at 3.49 Å)", "Pa": "6 S (2 at 2.77 and 4 at 2.78 Å) [PaS₆ octahedron, angles 87 to 93°]", "Np": "6 S (4 at 2.84 and 2 at 2.86 Å) [NpS₆ octahedron, angles 84 to 95°]", "S1": "1 Pa at 2.77 Å, 2 Np at 2.86 Å and 3 Cs (2 at 3.46 and 1 at 3.51 Å)", "S2": "1 Pa at 2.78 Å, 2 Np at 2.84 Å and 3 Cs (2 at 3.46 and 1 at 3.49 Å)"}, "lowest_mixture_of_other_formulas": [{"formula": "CsNpS2", "space_group": "P6_3/mmc", "share_of_atoms": 0.667, "formation_energy_eV_per_atom": -1.926, "structure_is_from": "Alexandria"}, {"formula": "Cs2PaS3", "space_group": "C2/m", "share_of_atoms": 0.25, "formation_energy_eV_per_atom": -1.747, "structure_is_by_analogy": true}, {"formula": "PaS", "space_group": "Fm-3m", "share_of_atoms": 0.083, "formation_energy_eV_per_atom": -1.753, "structure_is_by_analogy": true}], "energy_above_that_mixture_meV_per_atom": 9}, "repeats": [{"of": "relaxation and ground state", "report": ["VASP relaxed Cs₃PaNp₂S₆ again in r²SCAN+rVV10, from our DFT code's structure but with its own starting spins, with VASP's own PAW files and energies of the elements. Our DFT code's values are in brackets.", "It has space group C2/m, with a = 7.144 Å (7.154 Å), b = 12.411 Å (12.408 Å), c = 8.413 Å (8.404 Å), β = 106.47° (106.40°), and no atom shifted by more than 0.009 Å within the cell.", "Formation energy: −1.878 eV per atom (−1.858).", "Volume: 29.80 Å³ per atom (29.82).", "Net moment: 0.00 μB per formula unit (0.00).", "Largest site moment: 3.69 μB (3.72).", "Magnetism: antiferromagnetic, with no net moment. Spins are parallel out to 8.29 Å, and opposed in all of the Np–Pa pairs at 8.41 Å and in all of the Pa–Pa pairs at 8.41 Å. The spins form alternating (001) layers, 8.1 Å apart. The moments within atomic spheres, whose radii are about 0.4 of each atom's shortest bond and so grow with it, are Pa ±1.09, Np ±3.69, S1 ±0.03, S2 ±0.03 μB.", "This is the lowest state found from 16 collinear starts (two more did not converge). On the structure relaxed from parallel spins, rougher runs with fewer k-points give the states these energies in meV per Pa or Np atom, by the share of pairs that are opposed: this order (none of Np–Np at 4.11 Å, none of Np–Pa at 4.11 Å and all of Pa–Pa at 8.40 Å), −211; 2/3 of Np–Np at 4.11 Å, 2/3 of Np–Pa at 4.11 Å and none of Pa–Pa at 8.40 Å, −199; all of Np–Np at 4.11 Å, half of Np–Pa at 4.11 Å and none of Pa–Pa at 8.40 Å, −188; parallel, 0. With each relaxed and with the full k-points, this state lies 220 meV per Pa or Np atom below parallel spins. The list leaves out further states, from −187 up.", "The fillings of the 5f orbitals in these states weren't compared, so some of the difference between them may not be a coupling of the spins. A test from parallel spins can end in the filling that they have here, and so can't rule that out.", "VASP gave no result for the bands, so that hasn't been repeated."], "run_times": {"this_calculation": ["The learned potential PET-OMat, finite-difference Hessian to precondition DFT's relaxation, 2 runs: 7 s (12 atoms) and 19 s (24 atoms) on 4 vCPUs (Intel Xeon)."]}}], "notes_on_the_results": {"notes": ["Through its 6 S, Pa shares edges with 6 Np. Through its 6 S, Np shares edges with 3 Pa and 3 Np. That count leaves out Cs."]}, "run_times": {"relaxation_and_ground_state": ["The learned potential PET-OMat, first guess at the structure, which DFT may not use (12 atoms): 8 s on 4 vCPUs (Intel Xeon).", "Our DFT code, r²SCAN+rVV10 single point (12 atoms, 24 k-points, spin-polarised): 4.0 min on 4 vCPUs (AMD EPYC).", "Our DFT code, r²SCAN+rVV10 single point, 18 runs (spin-polarised): from 65 s (12 atoms, 180 k-points, light settings) to 46 min (24 atoms, 80 k-points, light settings) on 16 vCPUs, summing to 2.0 h.", "Our DFT code, r²SCAN+rVV10 single point, 6 runs (24 atoms, spin-polarised): from 6.9 min to 84 min (both of those: 144 k-points) on 32 vCPUs (Intel Xeon), summing to 2.4 h.", "Our DFT code, r²SCAN+rVV10 relaxation (12 atoms, 108 k-points, spin-polarised, 5 steps): 2.8 min on 16 vCPUs (AMD EPYC).", "Our DFT code, r²SCAN+rVV10 relaxation (24 atoms, 64 k-points, spin-polarised, 5 steps): 43 min on 32 vCPUs (Intel Xeon).", "Our DFT code, r²SCAN+rVV10 single point, with its SCF unconverged, 6 runs (24 atoms, spin-polarised): from 6.4 min (90 k-points, light settings) to 38 min (144 k-points) on 16 vCPUs (Intel Xeon), summing to 92 min.", "Our DFT code, r²SCAN+rVV10 relaxation, with its SCF unconverged (24 atoms, 64 k-points, spin-polarised): 12 min on 16 vCPUs (Intel Xeon).", "Our DFT code, r²SCAN+rVV10 single point with band energies (24 atoms, 144 k-points, bands at 120 k-points, spin-polarised): 10 min on 16 vCPUs (Intel Xeon).", "Our DFT code, r²SCAN+rVV10 single point with density of states (24 atoms, 30 k-points, 240-point k-mesh for the density of states, spin-polarised): 6.8 min on 16 vCPUs (Intel Xeon).", "Our DFT code, r²SCAN+rVV10+SOC single point with density of states (24 atoms, 30 k-points, 240-point k-mesh for the density of states): 70 min on 16 vCPUs (Intel Xeon).", "Together these used 183 vCPU-hours."]}}